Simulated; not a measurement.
{"formula": "AgSeO3", "space_group": "P2_1/m", "property": "relaxed structure and formation energy", "method": {"name": "r²SCAN+rVV10", "program": "dft", "known_error": "On layered crystals in our tests, it missed measured formation enthalpies by 0.08 eV per atom and volumes by 1.9% on average. Its competing phases and elements may have used any of our builds. Put on one zero, their energies agreed within 0.13 meV per atom in nine of ten, but about one magnetic run in fifty ended in another state."}, "notes": ["The hull is built from a list of measured and predicted phases of these elements, in the same method. Most of those were relaxed by a learned potential and then loosely by DFT, which in a few left the potential's cell as it was.", "In our tests the cohesive energies of 22 transition metals missed by 0.4 eV per atom on average, and a compound carries its elements' errors in proportion.", "The states at the Fermi level are averaged over about 0.1 eV.", "A label such as O1 counts that element's sites, in the structure's order.", "The formation energy is relative to fcc Ag, trigonal Se and O₂ molecules.", "Without a U, r²SCAN+rVV10 can turn an insulating oxide or halide with moments into a metal.", "r²SCAN+rVV10 can give a metal moments that are too large, or that the real one lacks, and can choose the wrong order."], "caution": "Some of these results are doubtful; see the notes after them.", "structure": {"cell": {"a": 3.738, "b": 5.32, "c": 7.098, "beta": 95.05}, "sites": [["Ag", "2e", 0.2283, 0.25, 0.3438], ["Se", "2e", 0.3021, 0.25, 0.8269], ["O", "2e", 0.7315, 0.25, 0.9251], ["O", "4f", 0.2776, 0.003, 0.6736]], "relaxed_in": "r²SCAN+rVV10", "before_relaxation": {"source": "a calculated one from the Alexandria database", "space_group": "P2_1/m", "cell": {"a": 3.758, "b": 5.444, "c": 7.852, "beta": 94.12}, "sites": [["Ag", "2e", 0.2325, 0.25, 0.3505], ["Se", "2e", 0.2944, 0.25, 0.8098], ["O", "2e", 0.7241, 0.25, 0.9007], ["O", "4f", 0.2736, 0.0024, 0.669]]}}, "values": {"formation_energy_eV_per_atom": -0.495, "energy_above_hull_meV_per_atom": 125, "cohesive_energy_eV_per_atom": 3.38, "band_gap_eV": 0.0, "states_at_fermi_level_per_eV_per_atom": 0.35, "unenhanced_sommerfeld_coefficient_mJ_per_K2_per_mol_of_atoms": 0.82, "density_g_per_cm3": 5.55, "volume_Å3_per_atom": 14.06, "magnetic_order": "ferromagnetic", "kind_of_order_is_decided_in_this_method": false, "net_moment_μB_per_formula_unit": 0.43, "dimensions_of_bonding": 2, "is_polar": false, "nearest_neighbours_Å": {"Se–O": 1.69, "Ag–O": 2.3}, "neighbours": {"Ag": "6 O (2 at 2.30, 2 at 2.32 and 2 at 2.68 Å)", "Se": "4 O (1 at 1.69, 2 at 1.70 and 1 at 2.30 Å) [SeO₃ trigonal pyramid]", "O1": "2 Se at 1.69 and 2.30 Å (138° apart)", "O2": "1 Se at 1.70 Å and 3 Ag (1 at 2.30, 1 at 2.32 and 1 at 2.68 Å)"}, "shortest_distances_of_other_pairs_Å": {"Ag–Ag": 3.74}, "lowest_mixture_of_other_formulas": [{"formula": "Ag2SeO4", "space_group": "Fddd", "share_of_atoms": 0.7, "formation_energy_eV_per_atom": -0.563, "structure_is_from": "the Materials Project"}, {"formula": "SeO2", "space_group": "P4_2/mbc", "share_of_atoms": 0.3, "formation_energy_eV_per_atom": -0.753, "structure_is_from": "the Materials Project"}], "energy_above_that_mixture_meV_per_atom": 125}, "notes_on_the_results": {"notes": ["DFT reaches this structure both by itself and after a learned potential has taken the relaxation's first steps. No distortion of lower symmetry was looked for, except any that an order of spins or orbitals brings, so the crystal may be unstable against one.", "Through its 6 O, Ag shares edges with 6 Ag and 1 Se, and corners with 4 Se. Through its 4 O, Se shares an edge with 1 Ag, and corners with 4 Ag and 2 Se (Se–O–Se 138°).", "The strongest bonds, judged by their lengths, form layers, and the shortest contact between those is O–O at 3.15 Å.", "Another structure of this formula, one built by analogy in space group Pnma, lies 105 meV per atom below the crystal. That structure has a formation energy of −0.600 eV per atom and 13.4 Å³ per atom, and is listed with 20 atoms in its primitive cell. On its own mesh of k-points, that structure's gap is 0.3 eV in r²SCAN+rVV10 (a full calculation may find another magnetic order, and a gap that differs by about 1 eV).", "The magnetic order is undecided, since the lowest states are too close to rank with confidence."]}, "run_times": {"relaxation_and_ground_state": ["The learned potential PET-MAD, first guess at the structure, which DFT may not use (10 atoms): 12 s on 4 vCPUs (AMD EPYC).", "r²SCAN+rVV10 single point, 3 runs (10 atoms): from 11 s (200 k-points, light settings) to 16 s (60 k-points, spin-polarised) on 4 vCPUs (Intel Xeon), summing to 42 s.", "r²SCAN+rVV10 single point, 25 runs (spin-polarised, light settings): from 4 s (10 atoms, 168 k-points) to 27 s (40 atoms, 60 k-points) on 16 vCPUs, summing to 4.2 min.", "r²SCAN+rVV10 relaxation, 7 runs (10 atoms, spin-polarised): from 10 s (105 k-points, 7 steps) to 1.7 min (672 k-points, 3 steps) on 16 vCPUs, summing to 3.6 min.", "r²SCAN+rVV10 single point with band energies (10 atoms, 672 k-points, bands at 450 k-points, spin-polarised): 21 s on 16 vCPUs (AMD EPYC).", "Together these used 2.2 vCPU-hours."]}}